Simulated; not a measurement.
{"formula": "MgGeI4", "space_group": "C2/m", "property": "electric field gradients and quadrupole couplings", "method": {"name": "r²SCAN+rVV10", "program": "dft", "known_error": "In our tests on 74 crystals, 83 quadrupole couplings of various elements lay typically 10% from the measured ones, and within 25% four times in five, though small ones can be far off."}, "notes": ["The gradients are for atoms at rest. Vzz is the tensor's principal value of largest size. A coupling is the size of eQVzz/h, for the isotope's tabulated quadrupole moment Q (Stone, IAEA, INDC(NDS)-0833, 2021). A site's number counts its element's sites in the structure's order.", "Spin–orbit coupling is left out, which can move the gradients at and beside I. In our tests it moved some heavy elements' by next to nothing, and Bi's in Bi₂Se₃ by over half.", "The remaining notes are on the crystal's structure and ground state.", "The gap of a halide in r²SCAN+rVV10 is typically 25 to 35% too narrow, by our tests.", "With spin–orbit coupling a gap in r²SCAN+rVV10 is usually too narrow, so it needn't be nearer the real one than the gap without."], "structure": {"cell": {"a": 15.551, "b": 4.188, "c": 7.291, "beta": 117.81}, "sites": [["Mg", "2a", 0, 0, 0], ["Ge", "2d", 0, 0.5, 0.5], ["I", "4i", 0.1247, 0, 0.7985], ["I", "4i", 0.3775, 0, 0.7173]], "relaxed_in": "r²SCAN+rVV10", "starting_structure": "a calculated one from the Alexandria database"}, "values": {"sites": {"Mg": {"Vzz_1e21_V_per_m2": 0.031, "asymmetry": 0.39, "isotope": "25Mg", "quadrupole_coupling_size_MHz": 0.151, "highest_NQR_line_MHz": 0.044}, "Ge": {"Vzz_1e21_V_per_m2": -0.27, "asymmetry": 0.69, "isotope": "73Ge", "quadrupole_coupling_size_MHz": 1.28, "highest_NQR_line_MHz": 0.204}, "I1": {"Vzz_1e21_V_per_m2": -9.07, "asymmetry": 0.33, "Vzz_axis": "towards a neighbouring Mg", "isotope": "127I", "quadrupole_coupling_size_MHz": 151, "highest_NQR_line_MHz": 44.4}, "I2": {"Vzz_1e21_V_per_m2": 9.12, "asymmetry": 0.68, "Vzz_axis": "towards a neighbouring Ge", "isotope": "127I", "quadrupole_coupling_size_MHz": 152, "highest_NQR_line_MHz": 42.3}}}, "ground_state": {"method": "r²SCAN+rVV10", "program": "dft", "energy_above_hull_meV_per_atom": 3, "magnetic_order": "none"}, "notes_on_the_results": {"notes": ["By Löwdin's projections, I1's p orbital along the axis of Vzz holds 1.87 electrons, and the two across it 1.71 each on average; I2's p orbital along the axis of Vzz holds 1.72 electrons, and the two across it 1.87 each on average. These counts move charge from anions to cations, so they compare only between sites with like neighbours, and to about 0.03 electron. In our tests an imbalance of under 0.2 electron followed the gradient poorly."]}, "run_times": {"this_property": ["r²SCAN+rVV10 single point with electric field gradients (6 atoms, 200 k-points): 27 s on 4 vCPUs (Intel Xeon).", "r²SCAN+rVV10 single point (6 atoms, 200 k-points): 17 s on 4 vCPUs (AMD EPYC).", "Together these used 2.9 vCPU-minutes."]}}